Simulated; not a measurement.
{"property": "formation energy and charge levels of a defect in a 2D semiconductor or insulator", "host": "monolayer MoS₂ (2H)", "formula": "MoS2", "defect": "an adatom of Ca", "symbol": "Ca_ad", "series": ["Adatoms on monolayer MoS₂, with what is put in changing", "Monolayers with Ca as an adatom, with the host changing"], "method": "Plane-wave PAW DFT in our DFT code, on a free-standing monolayer that repeats only in its plane, with no symmetry and no vibrations. r²SCAN+rVV10 made 91 rough relaxations in a cell of 48 sites at one k-point, from different sites, remade bonds, random moves and net spins, and from the lowest neutral shapes among 120 relaxations in a learned potential. The search had no starts from the learned potential PET-MAD. In 3,051 other cases its starts gave a neutral form over 0.1 eV (4% of a typical gap) below the other first starts' in 1.0%, and such a form of another defect in 2.4%. That test covered only neutral states. r²SCAN+rVV10 relaxed the lowest few at each charge in the main cell of 108 sites at Γ, and HSE06, which has no dispersion here, relaxed the lowest few of those, and each charge's shape at the next. r²SCAN+rVV10 also tried HSE06's lowest. rev-vdW-DF2 relaxed only r²SCAN+rVV10's lowest, or failing that HSE06's. Each of these three functionals has its own lattice, which is held. Forces were brought under 0.025 eV/Å. The charges from −2 to +2 were tried. The screened hybrid is a single point on HSE06's structure. It is r²SCAN with a share of exact exchange that follows the sheet's calculated screening, from 6% at short range to 100% at long range. Spin–orbit coupling is only in the values that name it, which are single points with any moment along the normal. Each listed charge's lowest state in the main cell was tested by our DFT code's search for lower electronic states. A charged cell is corrected to a lone defect by our own form of the dielectric-slab correction (after Komsa and others, Phys. Rev. X 4, 031044), with r²SCAN+rVV10's static polarisabilities and the far atoms' potentials.", "lab_check_and_known_error": "This kind missed its lab check for levels, sites and ionisation energies, and passed it for the type of doping. The levels were measured by tunnelling in Mo and W dichalcogenides on substrates, while these sheets are free, and are themselves uncertain by 0.1 to 0.35 eV. With spin–orbit shifts added, HSE06's one-electron levels missed 21 measured depths by 0.30 eV on average (14% of the gap, against a mark of 10%), mostly by being shallower, and ordered 87% of clearly different pairs rightly. Its charge transition levels missed 12 by 0.29 eV (15%), the screened hybrid's by 0.27 (14%), and both ordered only 55% rightly. HSE06 had the measured type of doping in 24 of 26 cases, and the site, shape or spin in 10 of 14, some of them measured on thicker crystals, and two hosts' ionisation energies missed by 3% on average. Before doubtful measurements were set aside those were 25 of 29, 10 of 15 and, for three hosts, 6%. No formation energy was checked against a measurement. In r²SCAN+rVV10, and mostly in Mo and W dichalcogenides, a cell about twice as large moved formation energies and levels by 0.02 eV on average (under 1% of the mean energy or gap), though a shallow carrier's can move by 0.2. In that functional VASP repeated 49 formation energies to 0.02 eV on average (0.7% of their mean size), and 99 levels to under 0.01 eV (0.3% of the gap). In 59 cases from across this kind, a search with three times the starts found an HSE06 state that was over 0.1 eV lower (4% of a typical gap) at 10 of 195 charges, by up to 0.85 eV, though at none in a Mo or W dichalcogenide.", "definitions": "A defect counts as named while its guests stay near their sites and no other atom leaves its own by most of a bond. Other defects of the same atoms, such as swaps, weren't searched in full. Charge transition levels are thermodynamic, between the lowest shapes and spins found at each charge, and include the weakly screened energy of charging a sheet in vacuum. Of the band gaps, only the screened hybrid's and G₀W₀'s have that energy too, so a level just beyond another method's edge (a negative depth) can be inside a free sheet's gap. The screened hybrid's depths can be a few tenths of an eV too large, as its gap is mostly wider than G₀W₀'s and lacks spin–orbit coupling. A substrate or a dielectric would narrow the gap, and make donors and acceptors shallower. A carrier spreads over the cell if its mean weight on the outer half of the atoms is over 60% of that on all. A charge that is only such a carrier isn't counted, and a method that doesn't hold a charge has no value for its levels. A defect that is positive at mid-gap acts as a donor, and one that is negative as an acceptor, while a neutral one may still be a deep trap. There two charges are given where a level lies within 0.1 eV, and a neutral defect's spread carrier counts as given up. The screening length is 2π times the in-plane polarisability. One-electron levels are Kohn–Sham eigenvalues above that method's valence band, aligned by the far atoms with no charge correction. They're among the ten bands on either side of the last filled one, less those that spread over the cell. Without spin or spin–orbit coupling each holds two electrons. HSE06's solid reservoirs have r²SCAN+rVV10's cells, which are scaled to its own minimum unless they hold layers, chains or molecules. In a limit that is rich in one of the host's elements, the monolayer sets the other's, and no further compound is considered. A method in which the monolayer is unstable against its elements has no such limits. Heights count from the bent sheet, and nearest atoms are in Å from the defect's middle, with z along the normal. Moments are Hirshfeld's. A small v is a vacancy.", "notes": ["At the charge -1, r²SCAN+rVV10 didn't hold a further electron at the defect.", "At the charge -2, r²SCAN+rVV10 didn't hold a further electron at the defect."], "host_values": {"lattice_constants_Å": {"HSE06": [3.15], "r²SCAN+rVV10": [3.172], "rev-vdW-DF2": [3.17]}, "bonds_in_HSE06_Å": {"Mo–S": [2.39]}, "band_gap_eV": {"HSE06": 2.22, "screened hybrid": 2.75, "r²SCAN+rVV10": 1.77, "rev-vdW-DF2": 1.73, "r²SCAN+rVV10 with spin–orbit coupling": 1.73, "G₀W₀ from r²SCAN, on HSE06's structure": 2.49}, "valence_band_from_the_vacuum_eV": {"HSE06": -6.38, "screened hybrid": -6.66, "r²SCAN+rVV10": -6.16, "rev-vdW-DF2": -6.16, "r²SCAN+rVV10 with spin–orbit coupling": -6.12}, "static_screening_length_in_r²SCAN+rVV10_Å": 42.2, "formation_energy_eV_per_formula_unit": {"HSE06": -2.92, "r²SCAN+rVV10": -2.78, "rev-vdW-DF2": -2.68}}, "formation_energy_when_neutral_eV": {"caution": "Some of these results are doubtful; see the notes after them.", "from fcc Ca": {"HSE06": 0.67, "r²SCAN+rVV10": 0.33, "rev-vdW-DF2": 0.38}, "notes_on_the_results": {"caution": ["The defect overlaps its images, so this value depends on the cell's size. In r²SCAN+rVV10 it moves by +0.22 eV from Γ to the zone's boundary. In r²SCAN+rVV10 and rev-vdW-DF2 a carrier spreads over the cell, unlike in HSE06."]}}, "energy_released_as_the_free_neutral_atom_joins_the_sheet_eV": {"HSE06": 1.13, "r²SCAN+rVV10": 1.88, "rev-vdW-DF2": 1.49}, "charge_with_the_Fermi_level_at_mid_gap": {"HSE06": "+1", "screened hybrid": "+1", "r²SCAN+rVV10": "+1", "rev-vdW-DF2": "+1"}, "charges_stable_within_the_gap": {"HSE06": [2, 1, 0], "screened hybrid": [2, 1, 0]}, "charge_transition_levels": [{"transition": "(+2/+1)", "from_the_vacuum_eV": {"HSE06": -5.56, "screened hybrid": -5.55, "r²SCAN+rVV10": -5.59, "rev-vdW-DF2": -5.8, "r²SCAN+rVV10 with spin–orbit coupling": -5.59}, "above_the_valence_band_eV": {"HSE06": 0.81, "screened hybrid": 1.11, "r²SCAN+rVV10": 0.57, "rev-vdW-DF2": 0.36, "r²SCAN+rVV10 with spin–orbit coupling": 0.53}, "below_the_conduction_band_eV": {"HSE06": 1.41, "screened hybrid": 1.64, "r²SCAN+rVV10": 1.2, "rev-vdW-DF2": 1.37, "r²SCAN+rVV10 with spin–orbit coupling": 1.2}}, {"transition": "(+1/0)", "caution": "Some of these results are doubtful; see the notes after them.", "from_the_vacuum_eV": {"HSE06": -4.64, "screened hybrid": -4.65, "r²SCAN+rVV10": -4.8, "rev-vdW-DF2": -4.83, "r²SCAN+rVV10 with spin–orbit coupling": -4.81}, "above_the_valence_band_eV": {"HSE06": 1.73, "screened hybrid": 2.01, "r²SCAN+rVV10": 1.36, "rev-vdW-DF2": 1.33, "r²SCAN+rVV10 with spin–orbit coupling": 1.32}, "below_the_conduction_band_eV": {"HSE06": 0.49, "screened hybrid": 0.74, "r²SCAN+rVV10": 0.41, "rev-vdW-DF2": 0.4, "r²SCAN+rVV10 with spin–orbit coupling": 0.41}, "notes_on_the_results": {"caution": ["The defect overlaps its images, so this value depends on the cell's size. In r²SCAN+rVV10 it moves by +0.18 eV from Γ to the zone's boundary. In the screened hybrid, r²SCAN+rVV10, rev-vdW-DF2 and r²SCAN+rVV10 with spin–orbit coupling a carrier spreads over the cell, unlike in HSE06."]}}], "agreement_of_the_methods": "HSE06, r²SCAN+rVV10 and rev-vdW-DF2 agree on the sign of the formation energy from the elements, and span 0.34 eV, or 51% of the largest. HSE06, screened hybrid, r²SCAN+rVV10 and rev-vdW-DF2 agree on its charge at mid-gap. From the vacuum, the 4 functionals' (+2/+1) levels span 0.25 eV, or 11% of HSE06's gap. From the vacuum, the 4 functionals' (+1/0) levels span 0.19 eV, or 9% of HSE06's gap.", "states": [{"charge": 2, "method": "HSE06", "net_spin_μB": 0, "structure": "One Ca lies 1.94 Å beyond the sheet's outer plane of atoms, in line with a site of Mo along the normal, with 3 S at 2.69 Å and 1 Mo at 3.46 Å.", "Bader_charges_e": ["Ca +1.62"], "one_electron_levels_in_the_gap_eV": {"HSE06": ["2.07: empty, 72% on Mo, 23% on S, 5% on Ca", "2.21: empty, 51% on Mo, 33% on S, 16% on Ca"], "r²SCAN+rVV10 with spin–orbit coupling": ["1.57 (×2): empty", "1.70 (×4): empty"]}, "charge_correction_eV": 3.91, "nearest_atoms": ["Ca 0.00 0.00 3.54", "S -1.62 -0.93 1.61", "S 0.00 1.87 1.61", "S 1.62 -0.93 1.61", "Mo 0.00 0.00 0.08"], "next_states_found": [{"higher_by_eV": {"HSE06": 0.07}, "net_spin_μB": 0, "structure": "One Ca lies 1.90 Å beyond the sheet's outer plane of atoms, in a hollow, with 3 S at 2.66 Å and 3 Mo at 3.89 Å."}]}, {"charge": 1, "method": "HSE06", "net_spin_μB": 1, "structure": "One Ca lies 1.86 Å beyond the sheet's outer plane of atoms, in line with a site of Mo along the normal, with 3 S at 2.65 Å and 1 Mo at 3.38 Å.", "largest_moments_μB": ["Mo 0.54", "Mo 0.11", "Mo 0.11"], "Bader_charges_e": ["Ca +1.57"], "one_electron_levels_in_the_gap_eV": {"HSE06": ["1.42: up, filled, 66% on Mo, 31% on S"], "r²SCAN+rVV10 with spin–orbit coupling": ["1.48: filled"]}, "charge_correction_eV": 1.16, "nearest_atoms": ["Ca 0.00 0.00 3.46", "S 0.00 1.92 1.64", "S 1.60 -0.99 1.59", "S -1.60 -0.99 1.59", "Mo 0.00 0.09 0.08"], "next_states_found": [{"higher_by_eV": {"HSE06": 0.08}, "net_spin_μB": 1, "structure": "One Ca lies 1.82 Å beyond the sheet's outer plane of atoms, in a hollow, with 3 S at 2.60 and 2.62 (×2) Å and 3 Mo at 3.82 and 3.87 (×2) Å."}]}, {"charge": 0, "method": "HSE06", "net_spin_μB": 2, "structure": "One Ca lies 2.04 Å beyond the sheet's outer plane of atoms, in line with a site of Mo along the normal, with 3 S at 2.76 Å and 1 Mo at 3.56 Å.", "largest_moments_μB": ["Ca 0.56", "Mo 0.27", "Mo 0.09", "Mo 0.09", "Mo 0.09", "Mo 0.08", "Mo 0.08"], "Bader_charges_e": ["Ca +1.16"], "one_electron_levels_in_the_gap_eV": {"HSE06": ["1.77: up, filled, 39% on Mo, 37% on Ca, 24% on S", "1.96: up, filled, 64% on Mo, 19% on S, 17% on Ca"], "r²SCAN+rVV10 with spin–orbit coupling": ["1.52: filled"]}, "nearest_atoms": ["Ca 0.00 0.00 3.63", "S -1.62 -0.93 1.59", "S 0.00 1.87 1.59", "S 1.62 -0.93 1.59", "Mo 0.00 0.00 0.06"], "next_states_found": [{"higher_by_eV": {"HSE06": 0.03}, "net_spin_μB": 2, "structure": "One Ca lies 1.81 Å beyond the sheet's outer plane of atoms, in line with a site of Mo along the normal, with 3 S at 2.62 Å and 1 Mo at 3.33 Å."}, {"higher_by_eV": {"HSE06": 0.06}, "net_spin_μB": 0, "structure": "One Ca lies 1.79 Å beyond the sheet's outer plane of atoms, in line with a site of Mo along the normal, with 3 S at 2.59 and 2.62 (×2) Å and 1 Mo at 3.30 Å."}]}], "lowest_neutral_shapes_of_the_search": [{"method": "r²SCAN+rVV10, roughly, in the small cell", "above_the_lowest_eV": 0.0, "net_spin_μB": 2, "structure": "One Ca lies 1.99 Å beyond the sheet's outer plane of atoms, in line with a site of Mo along the normal, with 3 S at 2.73 (×2) and 2.74 Å and 1 Mo at 3.52 Å."}, {"method": "r²SCAN+rVV10, roughly, in the small cell", "above_the_lowest_eV": 0.06, "net_spin_μB": 2, "structure": "One Ca lies 1.97 Å beyond the sheet's outer plane of atoms, in a hollow, with 3 S at 2.71 Å and 1 Mo at 3.96 Å."}], "run_times": ["r²SCAN+rVV10 single point in our DFT code (48 atoms): 16 s on 4 vCPUs (AMD EPYC).", "r²SCAN+rVV10 rough relaxations of the search, up to eight in turn, in our DFT code, 17 runs (49 atoms): 114 to 1,816 s each on 4 vCPUs (AMD EPYC, AMD EPYC 9755, Intel Xeon).", "relaxations with a learned potential, and not DFT (49 atoms): 8 s on one shared H100.", "r²SCAN+rVV10 single point in our DFT code, 5 runs (108 to 109 atoms): 25 to 177 s each on 16 vCPUs (AMD EPYC, AMD EPYC 9755).", "r²SCAN+rVV10 relaxation in our DFT code, 13 runs (109 atoms): 69 to 388 s each on 16 vCPUs (AMD EPYC 9755, Intel Xeon 6975P-C).", "HSE06 single point in our DFT code (108 atoms): 13 s on one H200.", "HSE06 relaxation in our DFT code, 9 runs (109 atoms): 10 to 29 s each on one H100.", "HSE06 search for a lower electronic state in our DFT code, 6 runs (109 atoms): 33 to 105 s each on one H100.", "r²SCAN+rVV10 search for a lower electronic state in our DFT code, 7 runs (109 atoms): 359 to 1,019 s each on 16 vCPUs (AMD EPYC 9755).", "screened hybrid single point in our DFT code (108 atoms): 22 s on one H200.", "screened hybrid single point with a search for a lower electronic state in our DFT code, 3 runs (109 atoms): 28 to 114 s each on one H100.", "rev-vdW-DF2 single point in our DFT code (108 atoms): 21 s on 16 vCPUs (AMD EPYC).", "rev-vdW-DF2 relaxation with a search for a lower electronic state in our DFT code, 3 runs (109 atoms): 76 to 294 s each on 16 vCPUs (AMD EPYC 9755).", "r²SCAN+rVV10 spin–orbit single point in our DFT code (108 atoms): 10 s on one H200.", "r²SCAN+rVV10 spin–orbit single point with a search for a lower electronic state in our DFT code, 3 runs (109 atoms): 16 to 57 s each on one H100."]}